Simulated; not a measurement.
{"material": "amorphous SiO₂/largely crystalline HfO₂ with an oxide layer of Tl", "family": "dipole layers between amorphous silica and largely crystalline hafnia", "design": {"dopant": "Tl", "codopant": null, "share": 50}, "added_cations_1e14_per_cm2": {"Tl": 7.26}, "method": "Learned potentials made this structure. NEP89 quenched the two films, and PET-MAD relaxed them, and then, with every mass set to 25 u, melted the middle of the stack at 5000 K, held it at 3200 K for 4.5 ps, cooled it to 1400 K in 9 ps and then to 100 K, and relaxed it. r²SCAN at 500 eV (PAW, Γ point, dipole correction) then relaxed it for up to 12 steps, towards 0.12 eV/Å. Atoms tagged 0 stayed where the potentials put them, and those tagged 2 moved as one body. The undoped stacks' and crystalline oxides' values were calculated beforehand in the DFT code, with the same PAW files. A threshold shift is the vacuum step of a blank, which is the same stack with a layer of HfO₂, less this stack's.", "check_against_measurements": "This method missed its check: for six elements, differences between mean shifts were 0.32 V off, where 0.25 was allowed and predicting no change gives 0.44. That supports a large change's direction, and not its size. The other quantities are unchecked. No measured shift was compared for Tl.", "limits": "There is no silicon channel, gate metal or fixed charge, and the layer was put at the interface by hand. The potentials have no explicit long-range electrostatics. PET-MAD's energies favour large dipoles more than r²SCAN's do, so it probably exaggerates differences between layers. The slab's free faces can set its gap. The melt's height is fixed by an assumed volume for each oxide, which the added thickness mostly repeats.", "note": "This is one small glass. Its step scatters from glass to glass by 0.6 to 1.2 V, depending on the layer, so only the mean of many is a prediction. A state's shares are as the DFT code divides it among the atoms, and another division would give other shares.", "zero_of_the_shifts": "The blank only adds HfO₂ to HfO₂, which should shift nothing, yet its vacuum step lies 0.26 ± 0.05 V from that of the stack with no layer, for an unknown cause. So the zero of these shifts is unsure by about that much, and those from the blank were mostly more negative than the measured ones.", "threshold_shift_of_all_cells_V": {"mean": -1.111, "standard_error": 0.082, "cells": 122, "mean_from_the_stack_with_no_layer": -0.859}, "r2SCAN": {"vacuum_step_hafnia_less_silica_eV": -0.379, "slab_gap_eV": 2.991, "highest_filled_state_shares": {"O": 0.55, "Si": 0.01, "Hf": 0.03, "Tl": 0.41}, "lowest_empty_state_shares": {"O": 0.46, "Si": 0.11, "Hf": 0.07, "Tl": 0.37}, "threshold_shift_V": -0.637, "largest_force_left_eV_per_angstrom": 0.173, "dopants": {"Tl": {"effective_coordination_number": 2.74, "oxygen_bond_angstrom": 2.509, "share_of_its_oxygens_on_Si": 0.25, "share_of_its_oxygens_on_Hf": 0.75}}, "Si_O_Si_bridges": 46, "oxygens_on_one_Si": 3, "O_O_bonds": 0}, "structure_from_the_learned_potentials": {"cell_angstrom": [10.5, 10.5, 29.0], "elements": "O Si O O O Si Si Si Si O O Si O O O O Si O O O O O O Si O Si O O O O O Si O O O O Si O O Si O O Si O Si Si O O O Si Si Si Si O Si Si O Si O O O Si Si O O O O O O O O O O Hf O O O Hf Hf Hf O O O Hf O O O O Hf Hf Hf Hf O Hf Hf O O O O O Hf Hf O O O Hf Hf Hf O O O O O O O Hf O O O O O O O Hf O O Hf Hf Hf O O Hf O O O O Hf O O O O O O Hf O Tl Tl O Tl Tl Tl O Tl Tl O Tl", "tags": "100111011111110000011000110101110111101010111000010100011101000001110001222211122121211111112122112221212221222211121112211212122111221122112212111111111111", "positions_angstrom": [[4.559, 9.077, 11.8], [4.524, 10.298, 5.746], [1.972, 4.996, 6.292], [3.248, 10.285, 9.867], [1.974, 3.698, 10.58], [4.928, 1.747, 11.178], [3.104, 3.962, 6.862], [9.888, 6.262, 11.803], [5.842, 9.382, 10.824], [0.894, 8.575, 10.142], [8.377, 6.406, 12.39], [0.613, 8.949, 11.696], [3.704, 1.063, 12.021], [7.556, 3.627, 10.629], [4.598, 0.019, 7.384], [3.506, 0.895, 5.083], [0.924, 6.164, 6.758], [7.426, 4.479, 6.139], [9.435, 8.549, 8.456], [0.018, 4.807, 11.919], [7.048, 8.428, 11.322], [1.912, 10.171, 6.688], [0.801, 6.593, 8.327], [9.848, 1.529, 6.09], [0.23, 7.54, 12.463], [7.108, 6.796, 11.46], [3.828, 8.836, 5.522], [8.141, 1.467, 11.995], [4.62, 3.964, 6.195], [10.412, 2.185, 10.959], [4.212, 5.077, 10.714], [10.464, 7.598, 9.237], [3.237, 8.404, 8.041], [5.746, 2.743, 12.162], [5.829, 6.295, 12.36], [3.826, 4.815, 13.454], [3.307, 10.078, 11.497], [7.57, 10.186, 7.34], [7.835, 3.717, 13.402], [2.565, 8.672, 6.566], [10.024, 10.125, 11.867], [9.697, 3.078, 6.497], [7.423, 2.938, 12.109], [5.465, 8.959, 9.316], [4.636, 5.251, 12.234], [2.15, 1.126, 5.966], [9.974, 0.565, 7.404], [9.91, 5.659, 6.374], [6.497, 2.114, 6.726], [3.381, 3.95, 9.844], [7.138, 0.727, 6.156], [9.38, 0.936, 11.098], [8.919, 4.444, 6.845], [8.658, 4.427, 8.464], [4.135, 9.626, 8.669], [7.32, 4.596, 9.368], [5.936, 0.519, 10.761], [0.824, 3.347, 11.734], [6.092, 4.233, 8.342], [2.018, 9.52, 12.263], [2.488, 2.455, 6.862], [8.942, 10.105, 8.222], [6.124, 3.7, 6.798], [1.508, 7.546, 6.084], [8.492, 1.073, 5.311], [7.03, 6.072, 10.014], [8.827, 0.326, 9.684], [9.661, 6.653, 10.252], [3.309, 4.565, 8.328], [6.03, 0.002, 5.21], [0.724, 1.404, 5.233], [4.303, 2.59, 9.939], [3.657, 2.743, 22.099], [5.407, 3.86, 22.38], [0.16, 5.27, 21.898], [5.401, 5.231, 23.849], [0.317, 6.952, 18.195], [7.153, 0.207, 19.759], [7.162, 5.345, 19.823], [7.16, 1.277, 23.49], [7.158, 0.02, 21.908], [0.156, 1.651, 18.192], [1.906, 10.481, 23.862], [5.404, 2.793, 18.655], [7.155, 7.994, 22.091], [5.372, 9.38, 20.207], [1.906, 9.406, 20.306], [5.568, 6.589, 19.597], [1.905, 8.125, 18.771], [3.657, 0.313, 19.777], [0.152, 5.492, 19.722], [1.932, 2.857, 18.333], [3.646, 5.271, 21.899], [8.918, 2.83, 18.366], [8.911, 3.859, 22.383], [8.904, 5.234, 23.85], [1.924, 1.408, 19.938], [5.374, 4.106, 20.267], [8.913, 10.481, 23.86], [5.408, 10.482, 23.863], [5.405, 9.112, 22.39], [3.623, 5.485, 19.746], [3.654, 0.019, 21.906], [8.987, 2.828, 16.355], [0.16, 2.744, 22.101], [3.651, 6.522, 23.484], [1.908, 3.861, 22.387], [0.155, 0.348, 19.782], [0.159, 0.021, 21.902], [0.154, 7.995, 22.094], [5.411, 2.424, 23.91], [1.9, 7.674, 23.914], [8.824, 8.015, 16.391], [8.688, 6.608, 19.472], [5.418, 1.404, 20.118], [3.659, 1.274, 23.49], [7.048, 1.597, 18.187], [8.91, 4.14, 20.229], [3.476, 6.92, 18.234], [1.91, 2.424, 23.917], [5.405, 7.671, 23.912], [0.114, 4.18, 18.26], [7.081, 4.166, 18.22], [7.152, 6.524, 23.479], [1.89, 6.659, 20.162], [7.15, 5.27, 21.894], [5.216, 8.18, 18.383], [8.906, 9.112, 22.386], [0.16, 1.273, 23.49], [1.72, 2.938, 16.356], [3.554, 9.422, 18.264], [9.099, 8.254, 18.369], [7.162, 2.745, 22.096], [8.901, 7.674, 23.911], [7.16, 9.205, 18.309], [1.927, 4.157, 20.132], [1.903, 9.112, 22.387], [3.653, 7.995, 22.1], [3.751, 1.682, 18.192], [3.76, 4.192, 18.21], [1.904, 5.232, 23.86], [8.909, 2.424, 23.917], [8.956, 9.37, 20.202], [0.154, 6.526, 23.484], [1.265, 2.877, 13.169], [6.838, 2.794, 15.356], [7.431, 6.078, 15.673], [8.87, 1.385, 19.926], [0.107, 1.106, 15.682], [0.481, 7.953, 15.438], [3.249, 2.404, 14.507], [0.275, 9.461, 18.252], [3.767, 5.811, 15.941], [7.009, 9.579, 15.692], [5.703, 7.647, 16.556], [0.128, 4.467, 15.432]]}, "structure_after_r2SCAN": {"cell_angstrom": [10.5, 10.5, 29.0], "elements": "O Si O O O Si Si Si Si O O Si O O O O Si O O O O O O Si O Si O O O O O Si O O O O Si O O Si O O Si O Si Si O O O Si Si Si Si O Si Si O Si O O O Si Si O O O O O O O O O O Hf O O O Hf Hf Hf O O O Hf O O O O Hf Hf Hf Hf O Hf Hf O O O O O Hf Hf O O O Hf Hf Hf O O O O O O O Hf O O O O O O O Hf O O Hf Hf Hf O O Hf O O O O Hf O O O O O O Hf O Tl Tl O Tl Tl Tl O Tl Tl O Tl", "tags": "100111011111110000011000110101110111101010111000010100011101000001110001222211122121211111112122112221212221222211121112211212122111221122112212111111111111", "positions_angstrom": [[4.586, 9.091, 11.792], [4.524, 10.298, 5.746], [1.972, 4.996, 6.292], [3.264, 10.295, 9.873], [1.934, 3.73, 10.499], [4.945, 1.768, 11.248], [3.104, 3.962, 6.862], [9.877, 6.282, 11.792], [5.862, 9.409, 10.813], [0.904, 8.582, 10.12], [8.361, 6.415, 12.369], [0.636, 8.95, 11.677], [3.72, 1.072, 12.071], [7.512, 3.571, 10.611], [4.598, 0.019, 7.384], [3.506, 0.895, 5.083], [0.924, 6.164, 6.758], [7.426, 4.479, 6.139], [9.435, 8.549, 8.456], [0.0, 4.823, 11.881], [7.078, 8.45, 11.275], [1.912, 10.171, 6.688], [0.801, 6.593, 8.327], [9.848, 1.529, 6.09], [0.232, 7.551, 12.426], [7.108, 6.817, 11.434], [3.828, 8.836, 5.522], [8.171, 1.45, 12.008], [4.62, 3.964, 6.195], [10.378, 2.212, 10.86], [4.14, 5.174, 10.701], [10.465, 7.603, 9.237], [3.237, 8.404, 8.041], [5.787, 2.695, 12.262], [5.791, 6.383, 12.314], [3.548, 5.256, 13.41], [3.333, 10.102, 11.512], [7.57, 10.186, 7.34], [7.947, 3.742, 13.35], [2.565, 8.672, 6.566], [10.064, 10.149, 11.843], [9.697, 3.078, 6.497], [7.436, 2.915, 12.121], [5.47, 8.971, 9.309], [4.449, 5.546, 12.211], [2.15, 1.126, 5.966], [9.974, 0.565, 7.404], [9.91, 5.659, 6.374], [6.497, 2.114, 6.726], [3.378, 3.984, 9.857], [7.138, 0.727, 6.156], [9.39, 0.943, 11.074], [8.919, 4.444, 6.845], [8.658, 4.427, 8.464], [4.135, 9.626, 8.669], [7.318, 4.576, 9.375], [5.936, 0.545, 10.761], [0.793, 3.367, 11.647], [6.092, 4.233, 8.342], [2.047, 9.5, 12.24], [2.488, 2.455, 6.862], [8.942, 10.105, 8.222], [6.124, 3.7, 6.798], [1.508, 7.546, 6.084], [8.492, 1.073, 5.311], [7.031, 6.054, 10.01], [8.809, 0.318, 9.678], [9.648, 6.667, 10.239], [3.309, 4.565, 8.328], [6.03, 0.002, 5.21], [0.724, 1.404, 5.233], [4.324, 2.657, 10.034], [3.296, 4.375, 21.873], [5.046, 5.491, 22.154], [-0.201, 6.902, 21.672], [5.039, 6.862, 23.623], [-0.045, 8.564, 17.96], [6.788, 1.82, 19.548], [6.801, 6.978, 19.605], [6.798, 2.908, 23.264], [6.796, 1.652, 21.682], [-0.2, 3.297, 17.999], [1.545, 12.112, 23.636], [5.054, 4.41, 18.457], [6.793, 9.626, 21.865], [4.988, 11.0, 19.973], [1.542, 11.024, 20.071], [5.226, 8.21, 19.323], [1.545, 9.736, 18.534], [3.298, 1.925, 19.557], [-0.207, 7.13, 19.501], [1.563, 4.453, 18.145], [3.284, 6.902, 21.673], [8.543, 4.43, 18.203], [8.549, 5.49, 22.157], [8.542, 6.865, 23.624], [1.57, 3.024, 19.73], [5.021, 5.74, 20.05], [8.551, 12.113, 23.634], [5.046, 12.113, 23.637], [5.043, 10.743, 22.164], [3.278, 7.124, 19.51], [3.293, 1.651, 21.68], [8.603, 4.472, 16.18], [-0.202, 4.375, 21.875], [3.289, 8.153, 23.258], [1.546, 5.493, 22.161], [-0.202, 1.956, 19.551], [-0.202, 1.653, 21.676], [-0.208, 9.627, 21.868], [5.05, 4.055, 23.684], [1.538, 9.306, 23.688], [8.384, 9.637, 16.196], [8.341, 8.224, 19.26], [5.062, 3.033, 19.906], [3.297, 2.906, 23.264], [6.695, 3.209, 17.965], [8.56, 5.754, 19.996], [3.112, 8.529, 17.991], [1.549, 4.055, 23.691], [5.044, 9.303, 23.686], [-0.244, 5.823, 18.021], [6.72, 5.787, 18.016], [6.791, 8.156, 23.253], [1.528, 8.285, 19.936], [6.789, 6.901, 21.668], [4.821, 9.81, 18.131], [8.544, 10.743, 22.16], [-0.202, 2.904, 23.264], [1.524, 4.637, 16.138], [3.175, 11.057, 18.029], [8.727, 9.874, 18.152], [6.8, 4.376, 21.87], [8.539, 9.305, 23.685], [6.801, 10.83, 18.124], [1.564, 5.781, 19.884], [1.542, 10.743, 22.161], [3.291, 9.626, 21.874], [3.396, 3.299, 17.987], [3.431, 5.809, 18.002], [1.543, 6.863, 23.634], [8.547, 4.056, 23.691], [8.606, 10.989, 19.982], [-0.208, 8.157, 23.258], [1.268, 2.84, 13.043], [6.53, 4.365, 15.145], [6.804, 7.792, 15.551], [8.504, 2.996, 19.724], [-0.571, 2.63, 15.179], [0.019, 9.551, 15.22], [2.925, 2.993, 14.803], [-0.099, 11.076, 18.012], [3.088, 6.744, 15.626], [6.612, 11.357, 15.581], [5.342, 9.446, 16.288], [-0.346, 6.118, 15.545]]}, "run_times": ["melt and quench of 2 cells with the learned potential PET-MAD, 64 runs (156 atoms): 1,839 to 5,260 s each on 4 vCPUs (AMD EPYC, Intel Xeon).", "r²SCAN relaxation, 122 runs (156 atoms): 89 to 1,435 s each on 16 vCPUs (AMD EPYC, Intel Xeon).", "HSE06 single point, 4 runs (156 atoms): 441 to 870 s each on 16 vCPUs (AMD EPYC, Intel Xeon)."]}